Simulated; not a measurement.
{"formula": "InSbSe", "space_group": "Pm", "property": "band gap", "method": {"name": "HSE06, without phonons or spin–orbit coupling, but for the values that name the coupling", "program": "dft", "known_error": "In our tests on 150 semiconductors to which it gave 1 to 4 eV, HSE06 missed the measured gap by 0.3 eV on average, and was up to about 1 eV too narrow in ionic ones."}, "notes": ["The change that spin–orbit coupling makes to the gap is from HSE06 made self-consistent with it.", "In our tests on 16 gaps under 4 eV, HSE06 with the coupling was 0.2 eV narrower than measured on average, and it can be 1 eV narrower in an ionic crystal.", "Coordinates of k are in the reciprocal axes of the conventional cell."], "structure": {"cell": {"a": 6.799, "b": 4.073, "c": 7.56, "beta": 106.9}, "sites": [["In", "1a", 0, 0, 0], ["In", "1b", 0.4662, 0.5, 0.0224], ["Sb", "1a", 0.2001, 0, 0.3854], ["Sb", "1b", 0.4986, 0.5, 0.401], ["Se", "1a", 0.5966, 0, 0.8639], ["Se", "1b", 0.0806, 0.5, 0.8069]], "relaxed_in": "r²SCAN+rVV10", "starting_structure": "a calculated one from the Alexandria database"}, "values": {"band_gap_eV": 1.36, "gap_type": "indirect", "valence_top_at": "zone-boundary point k = (0.5, 0, 0)", "conduction_bottom_at": "Γ", "least_direct_gap_eV": 1.67, "least_direct_gap_at": "Γ", "band_gap_with_spin_orbit_eV": 1.31, "least_direct_gap_with_spin_orbit_eV": 1.61}, "ground_state": {"method": "r²SCAN+rVV10", "program": "dft", "energy_above_hull_meV_per_atom": 28, "band_gap_eV": 1.06, "band_gap_with_spin_orbit_eV": 1.03, "magnetic_order": "none"}, "run_times": {"this_property": ["HSE06 single point with band energies, 2 runs (6 atoms): 24 s (24 k-points, bands at 1 k-point) and 64 s (80 k-points, bands at 4 k-points) on 16 vCPUs (AMD EPYC).", "HSE06+SOC single point with band energies (6 atoms, 24 k-points, bands at 1 k-point): 2.8 min on 16 vCPUs (AMD EPYC).", "Together these used 69 vCPU-minutes."]}}